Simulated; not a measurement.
{"formula": "Ti2CuAl", "space_group": "P4/mmm", "property": "relaxed structure and formation energy", "method": {"name": "r²SCAN", "program": "dft", "known_error": "On alloys and other crystals with few anions or none in our tests, it missed measured formation enthalpies by 0.05 eV per atom and volumes by 1.5% on average. Its competing phases and elements may have used any of our builds. Put on one zero, their energies agreed within 0.13 meV per atom in nine of ten, but about one magnetic run in fifty ended in another state."}, "notes": ["A learned potential took the relaxation's first steps, and DFT finished it. No distortion of lower symmetry was looked for, except any that an order of spins or orbitals brings, so the crystal may be unstable against one.", "The hull is built from a list of measured and predicted phases of these elements, in the same method. Most of those were relaxed by a learned potential and then loosely by DFT, which in a few left the potential's cell as it was.", "In our tests the cohesive energies of 22 transition metals missed by 0.4 eV per atom on average, and a compound carries its elements' errors in proportion.", "The states at the Fermi level are averaged over about 0.1 eV.", "The formation energy is relative to ω-Ti (lower in r²SCAN than its usual form), fcc Cu and fcc Al.", "r²SCAN can give a metal moments that are too large, or that the real one lacks, and can choose the wrong order."], "caution": "Some of these results are doubtful; see the notes after them.", "values": {"formation_energy_eV_per_atom": -0.285, "energy_above_hull_meV_per_atom": 38, "cohesive_energy_eV_per_atom": 4.5, "band_gap_eV": 0.0, "states_at_fermi_level_per_eV_per_atom": 0.53, "unenhanced_sommerfeld_coefficient_mJ_per_K2_per_mol_of_atoms": 1.26, "density_g_per_cm3": 5.1, "volume_Å3_per_atom": 15.15, "magnetic_order": "ferromagnetic", "kind_of_order_is_decided_in_this_method": false, "net_moment_μB_per_formula_unit": 1.76, "dimensions_of_bonding": 3, "is_polar": false, "nearest_neighbours_Å": {"Cu–Al": 2.74, "Ti–Ti": 2.74}, "neighbours": {"Ti": "4 Ti at 2.74 Å, 4 Cu at 2.80 Å and 4 Al at 2.80 Å [cuboctahedron]", "Cu": "4 Al at 2.74 Å and 8 Ti at 2.80 Å [cuboctahedron]", "Al": "4 Cu at 2.74 Å and 8 Ti at 2.80 Å [cuboctahedron]"}, "shortest_distances_of_other_pairs_Å": {"Cu–Cu": 3.88, "Al–Al": 3.88}, "lowest_mixture_of_other_formulas": [{"formula": "TiCuAl", "space_group": "Cmcm", "share_of_atoms": 0.5, "formation_energy_eV_per_atom": -0.401, "structure_is_from": "our own calculations"}, {"formula": "Ti3Al", "space_group": "P6_3/mmc", "share_of_atoms": 0.333, "formation_energy_eV_per_atom": -0.296, "structure_is_from": "the Materials Project"}, {"formula": "TiCu", "space_group": "P4/nmm", "share_of_atoms": 0.167, "formation_energy_eV_per_atom": -0.143, "structure_is_from": "the Materials Project"}], "energy_above_that_mixture_meV_per_atom": 38}, "structure": {"cell": {"a": 3.88, "c": 4.025}, "sites": [["Ti", "2e", 0, 0.5, 0.5], ["Cu", "1a", 0, 0, 0], ["Al", "1c", 0.5, 0.5, 0]], "relaxed_in": "r²SCAN", "before_relaxation": {"source": "a calculated one from the Alexandria database", "space_group": "P4/mmm", "cell": {"a": 3.895, "c": 4.02}, "sites": [["Ti", "2e", 0, 0.5, 0.5], ["Cu", "1a", 0, 0, 0], ["Al", "1c", 0.5, 0.5, 0]]}}, "notes_on_the_results": {"notes": ["Another state ties with parallel spins, which are shown by convention.", "Another structure of this formula, one from the Materials Project in space group F-43m, lies 116 meV per atom above the crystal.", "The magnetic order is undecided, since the lowest states are too close to rank with confidence."]}, "run_times": {"relaxation_and_ground_state": ["The learned potential PET-MAD, first guess at the structure, which DFT may not use (4 atoms): 12 s on 4 vCPUs (AMD EPYC).", "r²SCAN single point, 13 runs: from 6 s (4 atoms, 500 k-points, light settings) to 34 s (16 atoms, 5×5×5 k-mesh, spin-polarised, light settings) on 4 vCPUs (Intel Xeon), summing to 3.4 min.", "r²SCAN single point, 3 runs (spin-polarised): from 11 s (16 atoms, 192 k-points, light settings) to 19 s (16 atoms, 864 k-points) on 16 vCPUs (AMD EPYC), summing to 43 s.", "r²SCAN relaxation (4 atoms, 588 k-points, spin-polarised, 6 steps): 19 s on 4 vCPUs (Intel Xeon).", "r²SCAN relaxation, 5 runs (spin-polarised): from 13 s (4 atoms, 3,528 k-points, 5 steps) to 55 s (8 atoms, 1,728 k-points, 5 steps) on 16 vCPUs, summing to 2.4 min.", "r²SCAN single point, 2 runs (spin-polarised, light settings): 28 s (8 atoms, 294 k-points) and 37 s (4 atoms, 500 k-points) on 4 vCPUs (Intel Xeon).", "r²SCAN single point with band energies (4 atoms, 3,456 k-points, bands at 307 k-points, spin-polarised): 8 s on 16 vCPUs (AMD EPYC).", "Together these used 72 vCPU-minutes."]}}